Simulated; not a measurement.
{"what": "the Si 2p and O 1s XPS lines at a defect", "defect": "a vacancy of O", "place": "5.2 Å into the amorphous SiO₂ from interface 2, Si₃N₄ under SiO₂", "stack": "SiO₂ on Si₃N₄", "series": ["XPS lines: the O vacancy in a stack of SiO₂ on Si₃N₄, by its depth at interface 2, Si₃N₄ under SiO₂"], "model": "The clean cell has 264 atoms and is 11.3 × 11.3 Å in the plane. It repeats 14 Å of amorphous Si₃N₄ and 12 Å of amorphous SiO₂, with no vacuum. The two glasses are one small, fully bonded network, of about 2.8 g/cm³ in the nitride and 2.3 in the oxide. 7% of the nitride's atoms are H, which its band edges and permittivity leave out. The cell is one of 48 networks that were annealed by switching bonds under a model of springs, with 11 H atoms on chosen sorts of site. The learned potential PET-MAD relaxed the lowest, and r²SCAN chose among eight for a low energy, a clean gap and a usual density. The cell was aged until 47 anneals and pushes with PET-MAD proposed nothing that r²SCAN put 0.01 eV lower. r²SCAN then relaxed its atoms and its period. A real interface has many local structures, and this is only one.", "method": "XPS binding energies by ΔSCF in VASP 6.6.1, with plane waves to 420 eV and PAW potentials, in the screened hybrid HSE06, the meta-GGA r²SCAN and the GGA PBEsol, each self-consistent. A binding energy is the total energy with one core electron taken from one atom, less the ground state's, with the atoms held. The valence electrons relax about the hole. The hole is spherical and has no spin, and the other core electrons are frozen, so there are no multiplets, spin–orbit splittings, satellites or widths. The structures were relaxed beforehand in our DFT code's HSE06. The runs have the one k-point (¼, ¼, ¼). The electron leaves the cell, and the hole's periodic images are removed by this study's own solution of Komsa and Pasquarello's model, with the layers' calculated optical permittivities. That leaves a lone hole at its nearest interface, with the thick layer on each side going on for ever, and with any layer of under 8.5 Å between them as it is. No layer has free carriers. The defect has the lowest form that a search found near its site, from starts that were built by rule or proposed by learned potentials. It's named as it was built, and its bonds show what it became. Only a few of the added and near atoms have a hole. Most near ones were picked for a bond to an added atom or for the largest change of their potential in our DFT code, so they aren't typical. Each charge has the spin that a search for lower electronic states found in our DFT code, and keeps it with the hole. Of the charges that stayed at the defect, those given are up to three that HSE06 has lowest as the Fermi level crosses the gap of amorphous Si₃N₄, with the one at its top, and the neutral one of a bare O vacancy. None under −4 was tried, and those over +4 only for some impurities and added protons. The defect's own images are removed by that model too, with static permittivities, and its cell is lined up with the clean stack at the far atoms. The PAW files are H, N, O and Si_GW. VASP's warning from BRMIX comes once, as a charged cell's run starts from neutral atoms' densities, and is harmless there. Where mixing didn't settle, a run went on by direct minimisation, and any error from FEXCP is that first try's.", "known_errors": "Against measurements, this study's HSE06 values (r²SCAN's at metals) were off on average by 0.32 eV (28.4%) in 55 shifts of atoms at interfaces or defects (with the right sign in 50 of the 51 of 0.3 eV or more), 0.33 eV (12.1%) in 16 shifts between layers (with the right sign in 16 of the 16 of 0.3 eV or more) and 0.42 eV (42% of a typical shift of 1 eV) in 38 lines counted from another element's or from a metal's Fermi level. Our marks are 25% with nine right signs in ten for each of the first two groups, and 0.5 eV for the third. By those, the first misses. Without GeO₂'s values, whose miss led us to change Ge's PAW file, the first group was 0.29 eV (26.6%) off, and the first misses. 49 more measured values have no calculated one. A measured peak's assignment to a bonding is itself often inferred, and some were measured on another shell, as Ga's and Ge's 3d. Of the shifts in the first two groups, Si's 36 were 0.20 eV (10.8%) off; O's 12 were 0.50 eV (32.1%) off. As a test of the frozen core, HSE06's shifts between gas molecules were set against all-electron ΔSCF in PySCF: Si 2p was, on average over 5 shifts, 0.26 eV (12%) too large; O 1s was, on average over 15 shifts, 0.02 eV (1%) off. In r²SCAN, a cell of twice the area moved six shifts in three clean stacks by up to 0.04 eV (4% of a shift of 1 eV), and a 4 × 4 mesh of k-points by up to 0.01. A shift between two layers includes this model's interface dipole. Its error can only be judged from the band offsets, which have the functional's own error too. In our DFT code's HSE06 its barrier for holes from amorphous Si₃N₄ into amorphous SiO₂, as a mean over its interfaces, is 0.28 eV (11%) under one laboratory's measurement. Over this study's defects the size checks average 0.02, 0.03 and 0.07 eV at charges 0, ±1 and ±2 (about 9, 3 and 6% of the initial-state changes), though far-reaching forms have none. At ±3 and ±4, where few have one, the correction for the defect's images averages 0.4 eV (25%). No higher charge has one, so those are the least sure. ", "notes": ["No value is given where a run didn't converge or gave no result. That is so in HSE06 for Si167 in charge +2.", "No value is given where the hole pulls an empty level under the filled ones, and draws electrons into it, which sudden photoemission need not do. That is so in r²SCAN and PBEsol for Si167 in charge +2."], "conventions": "A shift is positive where the binding energy is higher, and counts from a layer's mean line in the clean stack: Si 2p from that of the amorphous Si₃N₄ and O 1s from that of the amorphous SiO₂. A mean line is that of the layer's regular inner atoms, with their mean initial state and the mean screening of up to three of them. A shift's initial-state part is that of the core's Kohn–Sham level in the ground state, and its final-state part is the rest, which comes from how the hole is screened. Each binding energy is calculated as a difference from the same line in a gas, and put on an absolute scale by the measured Si 2p at 107.3 eV in SiH₄ (as given in Ozaki, arXiv:1607.05544, 2016) and O 1s at 539.9 eV in H₂O (as given in Huang, J. Chem. Theory Comput., 20, 7990, 2024). A shift uses no measured value. The valence edge of amorphous Si₃N₄ is its bulk's, at the layer's middle in the clean stack, in each functional's own bands, and a crystal's includes spin–orbit coupling. Its distance from this cell's last filled level is our DFT code's, with r²SCAN's for PBEsol. A measurement from the Fermi level is higher by that level's height over the edge. An IAO charge is an atom's charge in our DFT code's intrinsic atomic orbitals, in HSE06, without the hole. Atoms keep their numbers in the clean stack. A depth counts from the plane that divides two layers, which an interface's own atoms can lie on either side of. Both interfaces are Si₃N₄ under SiO₂. Added atoms follow the last. A change is an atom's binding energy with the defect, less its own in the clean stack. Places in Å count from the defect's centre, with z across the layers. In the model of the images the defect is three Gaussian charges of either sign, at that centre and 4 Å above and below it, which add up to its own and are fitted to the far atoms' levels. A size check is what a cell of twice the area, relaxed again, would add to a line's initial-state part, going by the potential at that atom in our DFT code's HSE06. The values don't include it.", "mean_lines_of_the_clean_stack": [{"line": "Si 2p", "layer": "amorphous Si₃N₄", "inner_atoms": 32, "of_which_a_hole_counts_in_the_mean": 3, "shift_eV": "the zero", "Si 2p binding energy from the valence edge of amorphous Si₃N₄, eV": {"HSE06": 100.42, "r²SCAN": 100.98, "PBEsol": 101.09}, "standard_deviation_of_their_initial_state_shifts_in_PBEsol_eV": 0.3, "slope_of_the_layer's_initial_state_shifts_along_z_in_PBEsol_eV_per_nm": 0.0, "part of the line that is screening by the other layers, in the continuum model, eV": 0.04}, {"line": "Si 2p", "layer": "amorphous SiO₂", "inner_atoms": 17, "of_which_a_hole_counts_in_the_mean": 3, "shift_eV": {"HSE06": 1.57, "r²SCAN": 1.61, "PBEsol": 1.51}, "Si 2p binding energy from the valence edge of amorphous Si₃N₄, eV": {"HSE06": 101.99, "r²SCAN": 102.59, "PBEsol": 102.6}, "standard_deviation_of_their_initial_state_shifts_in_PBEsol_eV": 0.21, "slope_of_the_layer's_initial_state_shifts_along_z_in_PBEsol_eV_per_nm": 0.02, "part of the line that is screening by the other layers, in the continuum model, eV": -0.1}, {"line": "O 1s", "layer": "amorphous SiO₂", "inner_atoms": 36, "of_which_a_hole_counts_in_the_mean": 3, "shift_eV": "the zero", "O 1s binding energy from the valence edge of amorphous Si₃N₄, eV": {"HSE06": 530.97, "r²SCAN": 531.64, "PBEsol": 531.89}, "standard_deviation_of_their_initial_state_shifts_in_PBEsol_eV": 0.14, "slope_of_the_layer's_initial_state_shifts_along_z_in_PBEsol_eV_per_nm": 0.02, "part of the line that is screening by the other layers, in the continuum model, eV": -0.1}], "the_same_atoms_in_the_clean_stack": [{"atom": "Si167", "place": "5.0 Å into the amorphous SiO₂ from interface 1", "bonds_angstrom": {"O245": 1.605, "O236": 1.608, "O219": 1.62, "O259": 1.621}, "iao_charge": 1.85, "Si 2p shift, eV": {"HSE06": 1.45, "r²SCAN": 1.49, "PBEsol": 1.39}, "parts_of_PBEsol's_shift_eV": {"initial_state": 0.35, "final_state": 1.04}}, {"atom": "Si104", "place": "4.3 Å into the amorphous SiO₂ from interface 2", "bonds_angstrom": {"O191": 1.6, "O236": 1.615, "O204": 1.623, "O197": 1.633}, "iao_charge": 1.85, "Si 2p shift, eV": {"HSE06": 1.51, "r²SCAN": 1.56, "PBEsol": 1.46}, "parts_of_PBEsol's_shift_eV": {"initial_state": 0.47, "final_state": 0.99}}, {"atom": "O238", "place": "1.4 Å into the amorphous SiO₂ from interface 2", "bonds_angstrom": {"Si153": 1.643, "Si180": 1.647}, "bond_angles_degrees": [116], "iao_charge": -0.89, "O 1s shift, eV": {"HSE06": -0.28, "r²SCAN": -0.28, "PBEsol": -0.3}, "parts_of_PBEsol's_shift_eV": {"initial_state": 0.21, "final_state": -0.51}}], "with_the_defect": [{"charge": "+2", "net_spin_moment_mu_B": 0, "Fermi levels at which our DFT code's HSE06 has it lowest of the charges that stayed at the defect, in eV over the valence edge of amorphous Si₃N₄ where that layer comes nearest, in a gap of 4.44 eV": [0.0, 0.46], "place": "5.2 Å into the amorphous SiO₂ from interface 2", "new_bonds_angstrom": {"Si104–O238": 1.8}, "atoms_with_a_hole": [{"atom": "Si167", "which": "2.2 Å from the defect's centre", "place": "4.4 Å into the amorphous SiO₂ from interface 1", "bonds_angstrom": {"O219": 1.556, "O259": 1.564, "O245": 1.564}, "bond_angles_degrees": [118, 119, 123], "iao_charge": 1.91, "size_check_eV": 0.05}, {"atom": "Si104", "which": "2.7 Å from the defect's centre", "place": "3.3 Å into the amorphous SiO₂ from interface 2", "bonds_angstrom": {"O191": 1.582, "O204": 1.602, "O197": 1.605, "O238": 1.799}, "iao_charge": 1.83, "Si 2p shift, eV": {"HSE06": 3.46, "r²SCAN": 3.45, "PBEsol": 3.21}, "parts_of_PBEsol's_shift_eV": {"initial_state": 2.47, "final_state": 0.74}, "change_eV": {"HSE06": 1.94, "r²SCAN": 1.89, "PBEsol": 1.76}, "parts_of_PBEsol's_change_eV": {"initial_state": 2.01, "final_state": -0.25}, "size_check_eV": 0.07}, {"atom": "O238", "which": "4.4 Å from the defect's centre", "place": "1.7 Å into the amorphous SiO₂ from interface 2", "bonds_angstrom": {"Si153": 1.778, "Si104": 1.799, "Si180": 1.924}, "bond_angles_degrees": [105, 123, 125], "iao_charge": -0.82, "O 1s shift, eV": {"HSE06": 2.76, "r²SCAN": 2.7, "PBEsol": 2.54}, "parts_of_PBEsol's_shift_eV": {"initial_state": 3.49, "final_state": -0.95}, "change_eV": {"HSE06": 3.03, "r²SCAN": 2.99, "PBEsol": 2.84}, "parts_of_PBEsol's_change_eV": {"initial_state": 3.28, "final_state": -0.44}, "size_check_eV": 0.09}], "near_atoms_angstrom": {"O245": [-0.28, 0.54, -2.14], "Si167": [0.0, -0.99, -1.99], "O204": [-1.5, -0.17, 1.8], "O259": [1.46, -1.45, -1.66], "O191": [0.13, 1.92, 1.93], "Si104": [-1.37, 1.42, 1.9], "O244": [-1.72, -2.29, 0.26], "O197": [-2.12, 2.08, 0.64], "Si160": [-2.54, -1.3, 1.25], "O219": [-1.18, -2.0, -2.17], "Si159": [0.5, 1.47, -3.29], "O242": [1.99, 1.59, -2.69], "Si164": [-1.99, -3.05, -1.14], "O195": [-3.78, -0.55, 0.56], "Si126": [2.22, -2.94, -1.64], "Si183": [1.19, 2.83, 2.76], "O224": [3.15, -2.14, 1.86], "O238": [-1.99, 1.79, 3.55]}, "PBEsol's initial-state changes of the near atoms' lines, with no hole, eV": {"O245 1s": 2.94, "Si167 2p": 3.08, "O204 1s": 1.8, "O259 1s": 2.7, "O191 1s": 1.52, "Si104 2p": 2.01, "O244 1s": 1.74, "O197 1s": 1.4, "Si160 2p": 1.57, "O219 1s": 2.73, "Si159 2p": 1.8, "O242 1s": 1.31, "Si164 2p": 1.75, "O195 1s": 1.19, "Si126 2p": 1.55, "Si183 2p": 1.06, "O224 1s": 0.99}}, {"charge": "0", "net_spin_moment_mu_B": 0, "Fermi levels at which our DFT code's HSE06 has it lowest of the charges that stayed at the defect, in eV over the valence edge of amorphous Si₃N₄ where that layer comes nearest, in a gap of 4.44 eV": [0.47, 4.44], "place": "5.2 Å into the amorphous SiO₂ from interface 2", "new_bonds_angstrom": {"Si104–Si167": 2.43}, "atoms_with_a_hole": [{"atom": "Si167", "which": "1.3 Å from the defect's centre", "place": "5.3 Å into the amorphous SiO₂ from interface 1", "bonds_angstrom": {"O245": 1.614, "O219": 1.647, "O259": 1.648, "Si104": 2.426}, "iao_charge": 1.39, "Si 2p shift, eV": {"HSE06": 0.89, "r²SCAN": 0.88, "PBEsol": 0.88}, "parts_of_PBEsol's_shift_eV": {"initial_state": 0.3, "final_state": 0.58}, "change_eV": {"HSE06": -0.56, "r²SCAN": -0.61, "PBEsol": -0.51}, "parts_of_PBEsol's_change_eV": {"initial_state": -0.05, "final_state": -0.46}, "size_check_eV": -0.01}, {"atom": "Si104", "which": "1.4 Å from the defect's centre", "place": "4.5 Å into the amorphous SiO₂ from interface 2", "bonds_angstrom": {"O191": 1.629, "O204": 1.633, "O197": 1.647, "Si167": 2.426}, "iao_charge": 1.4, "Si 2p shift, eV": {"HSE06": 0.91, "r²SCAN": 0.9, "PBEsol": 0.89}, "parts_of_PBEsol's_shift_eV": {"initial_state": 0.36, "final_state": 0.53}, "change_eV": {"HSE06": -0.6, "r²SCAN": -0.65, "PBEsol": -0.56}, "parts_of_PBEsol's_change_eV": {"initial_state": -0.11, "final_state": -0.45}, "size_check_eV": 0.0}, {"atom": "O238", "which": "4.7 Å from the defect's centre", "place": "1.4 Å into the amorphous SiO₂ from interface 2", "bonds_angstrom": {"Si153": 1.641, "Si180": 1.647}, "bond_angles_degrees": [115], "iao_charge": -0.89, "O 1s shift, eV": {"HSE06": -0.25, "r²SCAN": -0.25, "PBEsol": -0.28}, "parts_of_PBEsol's_shift_eV": {"initial_state": 0.24, "final_state": -0.52}, "change_eV": {"HSE06": 0.03, "r²SCAN": 0.03, "PBEsol": 0.02}, "parts_of_PBEsol's_change_eV": {"initial_state": 0.03, "final_state": -0.01}, "size_check_eV": 0.0}], "near_atoms_angstrom": {"Si167": [-0.09, -0.51, -1.15], "Si104": [-0.83, 0.88, 0.7], "O259": [1.39, -1.25, -1.17], "O204": [-1.56, -0.21, 1.67], "O245": [-0.23, 0.66, -2.26], "O191": [0.17, 1.76, 1.63], "O219": [-1.18, -1.64, -1.64], "O197": [-1.91, 1.91, 0.02], "Si160": [-2.56, -1.44, 1.35], "O244": [-1.87, -2.66, 0.54], "Si164": [-1.96, -2.94, -1.04], "Si126": [2.15, -2.65, -1.49], "Si159": [0.59, 1.37, -3.42], "O242": [2.12, 1.45, -2.89], "Si183": [1.06, 2.71, 2.61], "O195": [-3.85, -0.82, 0.6], "O226": [1.08, -3.81, -1.5], "O238": [-2.09, 1.88, 3.8]}, "PBEsol's initial-state changes of the near atoms' lines, with no hole, eV": {"Si167 2p": -0.05, "Si104 2p": -0.11, "O259 1s": 0.14, "O204 1s": 0.06, "O245 1s": 0.09, "O191 1s": 0.11, "O219 1s": 0.04, "O197 1s": -0.04, "Si160 2p": 0.0, "O244 1s": -0.08, "Si164 2p": -0.01, "Si126 2p": 0.12, "Si159 2p": 0.06, "O242 1s": 0.0, "Si183 2p": 0.17, "O195 1s": 0.06, "O226 1s": -0.03}}], "agreement_of_the_functionals_on_the_changes": {"margin": 0.1, "all methods": {"on_each_atom's_sign": {"agree": 4, "disagree": 0, "too_close_to_tell": 1}, "on_each_pair's_order": {"agree": 9, "disagree": 0, "too_close_to_tell": 1}}, "r²SCAN against HSE06": {"on_each_atom's_sign": {"agree": 4, "disagree": 0, "too_close_to_tell": 1}, "on_each_pair's_order": {"agree": 9, "disagree": 0, "too_close_to_tell": 1}, "mean_difference": -0.038, "mean_absolute_difference_as_percent_of_the_mean_size": 3.1, "mean_absolute_difference_in_changes_between_atoms_as_percent_of_their_mean_size": 1.1}, "PBEsol against HSE06": {"on_each_atom's_sign": {"agree": 4, "disagree": 0, "too_close_to_tell": 1}, "on_each_pair's_order": {"agree": 9, "disagree": 0, "too_close_to_tell": 1}, "mean_difference": -0.058, "mean_absolute_difference_as_percent_of_the_mean_size": 7.6, "mean_absolute_difference_in_changes_between_atoms_as_percent_of_their_mean_size": 7.2}}, "median minutes for one hole on 32 CPUs, with each functional starting from the last one's orbitals": {"PBEsol": 3.6, "r²SCAN": 4.0, "HSE06": 16.6}, "run_times": ["single points of the ground state in VASP, in PBEsol, then r²SCAN, then HSE06, 3 runs (263 to 264 atoms): 1,465 to 3,114 s each on 32 vCPUs (AMD EPYC, Intel Xeon).", "single points with a core hole in VASP, in PBEsol, then r²SCAN, then HSE06, 18 runs (263 to 264 atoms): 1,031 to 5,284 s each on 32 vCPUs (AMD EPYC).", "single points with a core hole in VASP, in PBEsol, then r²SCAN (263 atoms): 1,939 s on 32 vCPUs (AMD EPYC)."]}